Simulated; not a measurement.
{"formula": "BiPtSe", "space_group": "P2_13", "property": "vacancy", "of": {"defect": "Bi vacancy", "charge": 0}, "method": {"name": "r²SCAN supercell, relaxed in a fixed cell", "program": "dft", "known_error": "In 25 pure metals the vacancy's energy was 0.3 eV from the measured one on average and up to 1.1 eV off; no alloy or metallic compound was checked, and of magnetic compounds only two oxides, whose O vacancies were 0.3 and 0.9 eV too high."}, "notes": ["It is in a supercell of 48 atoms that repeats every 11.3 Å.", "In the compound the chemical potential of Bi is at most its element's, and wherever it is lower, the vacancy costs less by as much.", "The values leave out spin–orbit coupling."], "structure": {"cell": {"a": 6.505}, "sites": [["Bi", "4a", 0.3716, 0.3716, 0.3716], ["Pt", "4a", 0.0104, 0.0104, 0.0104], ["Se", "4a", 0.6201, 0.6201, 0.6201]], "relaxed_in": "r²SCAN", "starting_structure": "a calculated one from the Materials Project"}, "values": {"formation_energy_with_its_atom_put_in_its_element_eV": 2.03, "the_same_with_no_atom_moved_eV": 2.5, "element_as": "rhombohedral Bi (space group R-3m)", "change_of_net_moment_muB": 0.0}, "ground_state": {"method": "r²SCAN", "program": "dft", "energy_above_hull_meV_per_atom": 0, "magnetic_order": "none"}, "notes_on_the_results": {"notes": ["Relaxing moves the nearest atoms: 3 Pt by 0.17 Å outwards; 1 Se by 0.17 Å inwards.", "A learned potential (PET-OMat) gave DFT its first guess, and found no other low minimum by pushing the atoms around this vacancy."]}, "run_times": {"this_property": ["The learned potential PET-OMat, relaxations of a supercell with a vacancy (47 atoms, 1 defect position): 25 s on 16 vCPUs (AMD EPYC).", "r²SCAN relaxation in a fixed cell, 2 runs (3×3×3 k-mesh, 5 steps): 45 s (48 atoms) and 83 s (47 atoms) on 16 vCPUs (Intel Xeon).", "r²SCAN single point, 4 runs (47 atoms): from 47 s (3×3×3 k-mesh) to 3.1 min (5×5×5 k-mesh) on 16 vCPUs (Intel Xeon), summing to 6.9 min.", "r²SCAN single point, 2 runs (12 atoms): 26 s (108 k-points) and 65 s (500 k-points) on 4 vCPUs (Intel Xeon).", "Together these used 2.6 vCPU-hours.", "Its runs, timed or not, include those on the perfect crystal, but not any shared ones behind its element's energy."]}}